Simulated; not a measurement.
{"formula": "Li2AcPuO6", "space_group": "R-3", "property": "altermagnetism and spin splitting", "method": {"name": "r²SCAN+U (U = 1 eV on Pu)", "program": "dft", "known_error": "Its classing of a given order agreed with a second analysis for all 137 antiferromagnets in our tests, so it is as sure as the calculated order and structure."}, "notes": ["The values leave out spin–orbit coupling.", "The remaining notes are on the crystal's structure and ground state.", "The moments on plutonium are the spins alone, without the orbital moment, which opposes the spin and is usually as large or larger. The real moments on plutonium, and their order, may be quite different, or they may vanish.", "With spin–orbit coupling a gap in r²SCAN+U is usually too narrow, so it needn't be nearer the real one than the gap without.", "r²SCAN+U can choose the wrong magnetic order, or give one to a crystal that really has none."], "values": {"is_altermagnet": false, "largest_spin_moment_within_a_sphere_μB": 1.25}, "structure": {"cell": {"a": 5.328, "c": 17.025}, "sites": [["Li", "6c", 0, 0, 0.1943], ["Ac", "3a", 0, 0, 0], ["Pu", "3b", 0, 0, 0.5], ["O", "18f", 0.0012, 0.3105, 0.5662]], "relaxed_in": "r²SCAN+U (U = 1 eV on Pu)", "starting_structure": "a calculated one from the Alexandria database"}, "ground_state": {"method": "r²SCAN+U", "program": "dft", "energy_above_hull_meV_per_atom": 33, "magnetic_order": "antiferromagnetic"}, "notes_on_the_results": {"notes": ["In the calculated order, spins are parallel out to 5.33 Å, and opposed in all of the Pu–Pu pairs at 6.46 Å and in all at 8.37 Å. The real crystal's pattern can be another.", "It isn't an altermagnet, since a translation takes one spin's atoms to the other's, which makes the two spins' bands the same at every k-point. None of the orders that were searched is one."]}}